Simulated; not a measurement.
{"formula": "Rb2NaInF6", "space_group": "Fm-3m", "property": "refractive index and optical absorption", "method": {"name": "r²SCAN by independent particles, moved to HSE06's gap, without excitons, local fields, phonons or spin–orbit coupling", "program": "dft", "known_error": "In our tests on 54 crystals with direct gaps over 1.2 eV, it missed the refractive index measured below the gap by 3% on average, while Abbe numbers were about a quarter too high, and absorption near the edge was often only half the measured."}, "notes": ["The onsets rest on HSE06's gap, which is too narrow in such halides, and leave out excitons, which lower a real edge and so take back part of that error. In our tests on five, that gap lay from 1.5 eV under the measured edge of absorption to 0.3 above it.", "The remaining notes are on the crystal's structure and ground state.", "The gap of a halide in r²SCAN is typically 25 to 35% too narrow, by our tests."], "values": {"refractive_index_at_long_wavelengths": 1.44, "electronic_permittivity": 2.09, "refractive_index_at_589_nm": 1.45, "abbe_number": 95, "onset_of_direct_absorption_at_1_per_μm_eV": 8.06, "onset_above_band_gap_eV": 0.28, "onset_of_direct_absorption_at_10_per_μm_eV": 8.4, "direct_absorption_at_589_nm_per_μm": 0, "efficiency_of_an_ideal_solar_cell_0.5_μm_thick_by_direct_absorption_percent": 0.0}, "structure": {"cell": {"a": 8.659}, "sites": [["Rb", "8c", 0.25, 0.25, 0.25], ["Na", "4a", 0, 0, 0], ["In", "4b", 0.5, 0.5, 0.5], ["F", "24e", 0.2602, 0, 0]], "relaxed_in": "r²SCAN", "starting_structure": "a calculated one from the Open Quantum Materials Database"}, "ground_state": {"method": "r²SCAN", "program": "dft", "energy_above_hull_meV_per_atom": 0, "magnetic_order": "none"}, "notes_on_the_results": {"notes": ["Every transition is moved up by 1.32 eV, which makes the least direct gap 7.80 eV, as in HSE06. The band gap in HSE06 is 7.78 eV, and without phonons nothing is absorbed between the two.", "The transition across r²SCAN's least direct gap, at Γ, is forbidden or nearly so: its Kane energy 2|p|²/m is under 0.01 eV. The first transition at that point whose mean Kane energy is 1 eV or more lies 0.27 eV higher.", "Up to 15 eV, the mean ε₂, smoothed by 0.1 eV, has peaks of 1.2 at 9.6 eV, 1.7 at 11.4 eV and 1.7 at 13.0 eV.", "The remaining notes are on the crystal's structure and ground state.", "The crystal's relaxation began in space group I4/m with 10 atoms in the primitive cell, and ended within 0.03 Å of the higher symmetry of space group Fm-3m."]}, "run_times": {"this_property": ["HSE06 single point with band energies (10 atoms, 3×3×3 k-mesh, bands at 4 k-points): 15 s on 16 vCPUs (Intel Xeon).", "r²SCAN single point with independent-particle optics (10 atoms, 5×5×5 k-mesh, 78 bands, k·p interpolation between the k-points): 74 s on 4 vCPUs (Intel Xeon).", "r²SCAN single point with independent-particle optics (10 atoms, 5×5×5 k-mesh, 1 k-point for the optics, 23 empty bands): 12 s on 4 vCPUs (Intel Xeon).", "Together these used 9.7 vCPU-minutes."]}}